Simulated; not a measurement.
{"formula": "Ag3SeO3F3", "space_group": "R3", "property": "Seebeck coefficient against doping and temperature", "of": {"carriers": "holes"}, "method": {"name": "Boltzmann equation at a constant relaxation time, on r²SCAN's bands with spin–orbit coupling", "program": "The DFT code and BoltzTraP2 26.3.1", "known_error": "In our tests on six undoped semimetals at 300 K, it had the wrong sign in four, and missed the measured coefficients by 9 to 177 μV/K. In later tests with the DFT code on ScAs and WSi₂, whose bands overlap by over 1 eV, it had the right signs, and missed their small coefficients by up to 7 μV/K. In our tests on 18 doped crystals with gaps under 1 eV in r²SCAN, it missed 76 measured coefficients by 24 μV/K in the median, and nine in ten by under 100."}, "notes": ["BoltzTraP2 interpolated the bands from 250 k-points that symmetry leaves distinct, and misses further points near the edges by about 2 meV.", "Each mass is that of one parabolic band with as many holes and the same conductivity or Seebeck coefficient. Those are of the holes alone, and count the undoped crystal's own among them.", "The values without an axis are for grains of all orientations side by side.", "While one sign of carrier conducts, the coefficient depends on how the relaxation time changes with energy, and not on its length. The second set of values has scattering in proportion to the density of states, which in doped crystals missed measurements by more, nearly always falling short, and sometimes had the wrong sign. Among undoped semimetals it had the measured sign in CoSi, NbP, NbAs, TaAs and ScAs, but on r²SCAN's bands not in Fe₂VAl.", "Doping only moves the Fermi level in the static crystal's bands, which is crude at 10²¹ per cm³. Phonon drag and polarons are left out, and whether the crystal can be so doped or so heated isn't calculated.", "The remaining notes are on the crystal's structure and ground state.", "r²SCAN puts Cu's and Ag's filled d levels too high, so such a compound's gap is typically 0.8 to 1.5 eV too narrow, and can close."], "caution": "Some of these results are doubtful; see the notes after them.", "structure": {"cell": {"a": 5.77, "c": 13.779}, "sites": [["Ag", "3a", 0, 0, 0], ["Ag", "3a", 0, 0, 0.2228], ["Ag", "3a", 0, 0, 0.4752], ["Se", "3a", 0, 0, 0.746], ["O", "9b", 0.0413, 0.2844, 0.7965], ["F", "9b", 0.1019, 0.7067, 0.3092]], "relaxed_in": "r²SCAN", "starting_structure": "a calculated one from the Open Quantum Materials Database"}, "values": {"net_doping_per_cm3": [1e+18, 1e+19, 1e+20, 1e+21], "seebeck_coefficient_microvolt_per_K": {"300 K": [-32, -29, -6, 94], "600 K": [-57, -57, -50, 24], "900 K": [-72, -72, -70, -37]}, "seebeck_coefficient_with_scattering_by_density_of_states_microvolt_per_K": {"300 K": [-51, -53, -71, -168], "600 K": [-48, -49, -57, -110], "900 K": [-47, -47, -52, -89]}, "seebeck_coefficient_by_axis_microvolt_per_K": {"a": {"300 K": [-19, -15, 15, 109], "600 K": [-45, -44, -34, 51], "900 K": [-61, -61, -58, -10]}, "c": {"300 K": [-70, -71, -78, -83], "600 K": [-88, -89, -94, -118], "900 K": [-97, -98, -102, -127]}}, "conductivity_over_relaxation_time_1e18_per_ohm_m_s": {"300 K": [5.2, 5.1, 4.7, 6.8], "600 K": [9.4, 9.3, 8.6, 7.5], "900 K": [14, 14, 13, 9.8]}, "conductivity_over_relaxation_time_by_axis_1e18_per_ohm_m_s": {"a": {"300 K": [5.8, 5.7, 5.5, 9.3], "600 K": [10, 10, 9.4, 9.4], "900 K": [15, 15, 14, 11]}, "c": {"300 K": [4.0, 3.9, 3.2, 1.6], "600 K": [8.0, 7.9, 6.9, 3.7], "900 K": [13, 12, 11, 6.7]}}, "undoped_seebeck_coefficient_microvolt_per_K": {"300 K": -32, "600 K": -57, "900 K": -72}, "undoped_seebeck_coefficient_with_scattering_by_density_of_states_microvolt_per_K": {"300 K": -51, "600 K": -48, "900 K": -47}, "undoped_seebeck_coefficient_by_axis_microvolt_per_K": {"a": {"300 K": -19, "600 K": -45, "900 K": -61}, "c": {"300 K": -70, "600 K": -88, "900 K": -97}}, "undoped_conductivity_over_relaxation_time_1e18_per_ohm_m_s": {"300 K": 5.2, "600 K": 9.4, "900 K": 14}, "undoped_conductivity_over_relaxation_time_by_axis_1e18_per_ohm_m_s": {"a": {"300 K": 5.8, "600 K": 10, "900 K": 15}, "c": {"300 K": 4.0, "600 K": 8.0, "900 K": 13}}, "undoped_carriers_of_each_sign_per_cm3": {"300 K": 7.2e+19, "600 K": 1.5e+20, "900 K": 2.5e+20}, "fermi_level_below_the_valence_band_top_eV": {"300 K": [-0.07, -0.06, -0.05, 0.01], "600 K": [-0.15, -0.14, -0.12, -0.04], "900 K": [-0.22, -0.22, -0.2, -0.1]}, "conductivity_mass_in_electron_masses": {"300 K": [5.5, 5.5, 5.6, 5.9], "600 K": [8.3, 8.3, 8.3, 8.9], "900 K": [12, 12, 12, 13]}, "seebeck_mass_in_electron_masses": {"300 K": [8.3, 8.3, 8.3, 7.9], "600 K": [5.9, 5.9, 5.8, 5.5], "900 K": [4.6, 4.6, 4.6, 4.4]}, "highest_power_factor_over_relaxation_time_1e10_W_per_m_K2_s": {"300 K": 5.9, "600 K": 0.42}, "doping_at_that_power_factor_per_cm3": {"300 K": 1e+21, "600 K": 1e+21}, "seebeck_coefficient_at_that_power_factor_microvolt_per_K": {"300 K": 94, "600 K": 24}, "overlap_of_these_bands_eV": 0.07}, "ground_state": {"method": "r²SCAN", "program": "dft", "energy_above_hull_meV_per_atom": 86, "magnetic_order": "none"}, "notes_on_the_results": {"notes": ["The undoped crystal's own electrons and holes change the coefficient by 10 μV/K or more up to 10²¹ per cm³ at 300 K, up to 10²¹ at 600 K and up to 10²¹ at 900 K, and the second set's often at heavier doping and lower temperature too. Those values, of which some even have their sign reversed, hang on the overlap, and on giving electrons and holes the same relaxation time. r²SCAN can close a real gap. HSE06 gives these bands a gap of 0.95 eV.", "The holes are so heavy that they may hop rather than move in bands, which the calculation assumes.", "The bands have an overlap of 0.07 eV, against an overlap of 0.06 eV without spin–orbit coupling. A narrow gap or an overlap can change much with the method, and these results with it.", "Within 0.3 eV of their top, the valence bands have maxima at a point near k = (0.33, 0.35, 0.38) (2 valleys, in one spin–orbit branch), at the zone-boundary point k = (0, 0.5, 1) (3 valleys, in one spin–orbit branch, 0.05 eV lower), at a point near k = (0, 0, 0.54) (2 valleys, in one spin–orbit branch, 0.05 eV lower), at a point near k = (0, 0, 0.21) (2 valleys, in one spin–orbit branch, 0.09 eV lower) and further off at other points. Here k is in the reciprocal axes of the conventional cell. Valleys with a barrier of under 15 meV between them count as one. Where the coupling parts the spins, a valley that is named for a point may lie beside it.", "If the real crystal has a gap, even HSE06 may leave it too narrow or closed, since the structure was relaxed without one, which can move the bonds that set it.", "The undoped values hang on the overlap, and the coefficient above all on the assumption that electrons and holes have the same relaxation time.", "The highest power factor is sought among the dopings of 10¹⁷ to 10²¹ per cm³ that give the coefficient the carriers' own sign, and leave the Fermi level within 0.5 eV of the overlap. At 300 and 600 K it is still rising at one of those limits. At 900 K there is no such doping. At 300 and 600 K its coefficient is under 100 μV/K in size, so the carriers' own conduction of heat would leave a poor thermoelectric."]}, "run_times": {"this_property": ["r²SCAN+SOC single point with band energies, 3 runs (10 atoms, 432 k-points): from 37 s (bands at 60 k-points) to 60 s (bands at 192 k-points) on 16 vCPUs (Intel Xeon), summing to 2.5 min.", "BoltzTraP2, band interpolation and Boltzmann transport (10 atoms, 22 bands, 250 irreducible k-points): 14 s on 4 vCPUs (Intel Xeon).", "BoltzTraP2, band interpolation and search for valleys (10 atoms, 22 bands, 250 irreducible k-points): 6 s on 4 vCPUs (Intel Xeon).", "Together these used 41 vCPU-minutes."]}}